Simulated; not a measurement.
{"formula": "Ni2PdF8", "space_group": "C2/m", "property": "lattice thermal conductivity", "of": {"temperature_K": 300}, "method": {"name": "the phonons' Boltzmann equation with three-phonon, four-phonon and isotope scattering but none by spins, and wave-like tunnelling between branches, on forces from r²SCAN+U", "program": "The DFT code, phono3py 4.13 and FourPhonon 1.3, with our own scripts for the force constants", "known_error": "In our test of r²SCAN near 300 K on 44 crystals that are bonded in three dimensions, it lay typically 13% above single crystals' measured values and 50% above polycrystals', and one in ten was off by a factor of 2. None of those was a metal or a magnet, or held hydrogen."}, "notes": ["The crystal is taken as perfectly ordered, and any mixing of its elements on one kind of site, as in a solid solution, would usually lower the conductivity, and greatly if their masses differ widely.", "The conductivity is a mean over directions, for the perfect lattice as it is at 0 K, whether or not that survives to this temperature.", "The force constants were fitted to the forces in 64 randomly displaced supercells, with Born charges found by perturbation theory with PBEsol+U, on the crystal as relaxed in that, with a U of 6.2 eV on Ni.", "The forces are those of the antiferromagnetic state that was calculated, at 0 K. Heat that the spins carry is left out, and so is their scattering of phonons. That scattering would lower the lattice's part, above all where the spins are disordered. In our test at 300 K, MnF₂, MnO and MnTe, and NiO and Fe₂O₃ with a U, came out at 0.7 to 1.4 times their measured conductivities, but Cr₂O₃ at 3.4 times.", "The strongest bonds set the cubic forces' share, which says little of a loosely held atom.", "The carriers' medians are weighted by the heat that each mode carries, and that of the free path needn't be the product of the other two. These medians follow whichever modes still carry the heat, so more scattering can raise them.", "Branches are counted from the lowest at each wavevector.", "The phonons' mesh has 770 wavevectors, and a listed mode's share of the heat is that of all its equivalent wavevectors together. The modes nearest Γ also stand for the longer waves that the mesh misses, so their shares, and those of the lowest frequencies, depend on the mesh. The four-phonon rates are sampled at random, so the lifetime and share of a mode that is scattered mostly that way can be far off.", "Tunnelling between branches is in the conductivity, and is left out of the shares of the heat and of the medians.", "An element's sites are numbered in the order in which the structure lists them.", "The heat capacity and the diffusivity too are the vibrations' alone.", "Wavevectors q are in the reciprocal axes of the conventional cell.", "The remaining notes are on the crystal's structure and ground state.", "In our tests on five chlorides and bromides, the gap in r²SCAN with a U was up to 1.5 eV too narrow. We have tested no fluoride, whose gap may be several eV too narrow.", "r²SCAN+U can choose the wrong magnetic order, or give one to a crystal that really has none."], "caution": "Some of these results are doubtful; see the notes after them.", "values": {"conductivity_W_per_m_K": 5.3, "conductivity_by_axis_W_per_m_K": {"a": 5.1, "b": 6.3, "c": 4.5}, "isotopically_pure_conductivity_W_per_m_K": 5.3, "conductivity_in_100_nm_grains_W_per_m_K": 3.6, "conductivity_by_axis_within_one_100_nm_grain_W_per_m_K": {"a": 3.3, "b": 4.3, "c": 3.3}, "frequency_below_which_heat_is_carried_in_100_nm_grains_cm-1": {"50%": 67, "90%": 175}, "percent_of_heat_by_the_lowest_three_branches_in_100_nm_grains": 70, "lattice_thermal_diffusivity_mm2_per_s": 1.8, "isochoric_heat_capacity_MJ_per_m3_K": 2.94, "heat_carriers": {"median_free_path_nm": 34, "median_speed_km_per_s": 2.6, "median_lifetime_ps": 11, "percent_of_heat_capacity_that_carries_half_the_heat": 0.76}, "frequency_below_which_heat_is_carried_cm-1": {"50%": 53, "90%": 148}, "percent_of_heat_by_frequency_cm-1": {"0 to 25": 18, "25 to 50": 25, "50 to 75": 26, "75 to 100": 11, "100 to 125": 7, "125 to 150": 4, "150 to 175": 3, "175 to 200": 1, "200 to 225": 1, "over 225": 4}, "percent_of_heat_by_branch": {"1": 29, "2": 31, "3": 20, "4": 6, "5": 3, "6": 2, "7 to 33": 10}, "modes_that_carry_the_most_heat": [{"branch": 2, "at": "q = (1/5, 0, 0)", "equivalent_wavevectors": 2, "frequency_cm-1": 16, "speed_km_per_s": 2.2, "lifetime_ps": 180, "percent_of_heat": 2.9}, {"branch": 3, "at": "q = (0, 1/7, 0)", "equivalent_wavevectors": 2, "frequency_cm-1": 44, "speed_km_per_s": 6.0, "lifetime_ps": 23, "percent_of_heat": 2.6}, {"branch": 1, "at": "q = (0, 1/7, 0)", "equivalent_wavevectors": 2, "frequency_cm-1": 15, "speed_km_per_s": 2.1, "lifetime_ps": 180, "percent_of_heat": 2.5}, {"branch": 2, "at": "q = (0, 0, 1/11)", "equivalent_wavevectors": 2, "frequency_cm-1": 18, "speed_km_per_s": 2.5, "lifetime_ps": 120, "percent_of_heat": 2.4}, {"branch": 3, "at": "q = (1/5, 0, 0)", "equivalent_wavevectors": 2, "frequency_cm-1": 41, "speed_km_per_s": 5.5, "lifetime_ps": 24, "percent_of_heat": 2.3}, {"branch": 3, "at": "q = (1/5, 1/7, 0)", "equivalent_wavevectors": 4, "frequency_cm-1": 51, "speed_km_per_s": 4.9, "lifetime_ps": 17, "percent_of_heat": 2.2}, {"branch": 2, "at": "q = (0, 1/7, 0)", "equivalent_wavevectors": 2, "frequency_cm-1": 18, "speed_km_per_s": 2.6, "lifetime_ps": 110, "percent_of_heat": 2.2}, {"branch": 1, "at": "q = (0, 1/7, 1/11)", "equivalent_wavevectors": 4, "frequency_cm-1": 22, "speed_km_per_s": 2.8, "lifetime_ps": 51, "percent_of_heat": 2.1}], "heat_capacity_weighted_anharmonic_linewidth_percent_of_frequency": 3.2, "cubic_forces_at_classical_thermal_displacements_percent_of_harmonic": 17, "four_phonon_percent_of_heat_carrying_phonons_scattering": 16, "tunnelling_percent_of_conductivity": 6}, "structure": {"cell": {"a": 9.162, "b": 6.687, "c": 4.16, "beta": 91.95}, "sites": [["Ni", "4i", 0.3825, 0, 0.2304], ["Pd", "2a", 0, 0, 0], ["F", "4i", 0.1711, 0, 0.2784], ["F", "4i", 0.402, 0, 0.7376], ["F", "8j", 0.1042, 0.2025, 0.7701]], "relaxed_in": "r²SCAN+U (U = 2.4 eV on Ni)", "starting_structure": "a calculated one from the Alexandria database"}, "ground_state": {"method": "r²SCAN+U", "program": "dft", "energy_above_hull_meV_per_atom": 69, "magnetic_order": "antiferromagnetic"}, "notes_on_the_results": {"notes": ["The conductivity would be 24% higher without four-phonon scattering, and 1% lower in the relaxation-time approximation.", "Our own correction for the longest sound waves, which phono3py's mesh samples poorly, gives 14% of the conductivity.", "The grains' walls are taken to scatter every phonon. The conductivity in grains includes 0.33 W/(m K) of tunnelling, which was calculated again with the walls' scattering added to the modes' widths. The values by axis within one grain include tunnelling.", "Tunnelling isn't calculated again for the mean values without four-phonon scattering and with one isotope of each element, but is held at 0.33 W/(m K).", "By the fitted force constants, the lowest optical mode at Γ is 77 cm⁻¹, with 98% of its kinetic energy on F (57% on F3 and 35% on F1); and the lowest mode of the waves that double the cell, at q = (0, 0, 1/2), is 32 cm⁻¹, with 99% of its kinetic energy on F (48% on F1 and 44% on F3). Under 40 cm⁻¹ the fit can be off by tens of cm⁻¹, and can hide a weak instability. A mode can be low because its atoms are heavy, so these shares needn't show which atom is held most loosely.", "A separate calculation of its harmonic spectrum, by frozen waves, found no imaginary mode at its own wavevectors."]}, "run_times": {"this_property": ["Drawing of randomly displaced supercells: 2 s on 4 vCPUs (AMD EPYC).", "r²SCAN+U single point, 68 runs (spin-polarised): from 26 s (66 atoms, 2×2×2 k-mesh) to 4.0 min (110 atoms, 18 k-points) on 16 vCPUs (Intel Xeon), summing to 1.7 h.", "PBEsol+U single point (22 atoms, 48 k-points, spin-polarised): 16 s on 4 vCPUs (Intel Xeon).", "PBEsol+U single point (22 atoms, 144 k-points, spin-polarised): 15 s on 16 vCPUs (Intel Xeon).", "PBEsol+U relaxation (22 atoms, 48 k-points, spin-polarised, 5 steps): 11 s on 16 vCPUs (Intel Xeon).", "PBEsol+U single point with band energies, 3 runs (22 atoms, 144 k-points, spin-polarised): from 23 s (bands at 8 k-points) to 49 s (bands at 88 k-points) on 16 vCPUs (Intel Xeon), summing to 1.9 min.", "PBEsol+U DFPT permittivity and Born charges with their ground state (22 atoms, 60 k-points, further k-points of its own for the field's response, spin-polarised): 1.9 min on 16 vCPUs (Intel Xeon).", "phono3py and FourPhonon, phonon Boltzmann transport with three-phonon scattering and randomly sampled four-phonon processes, after a fit of force constants to given forces (11 atoms, 770 three-phonon q-points): 3.7 min on 16 vCPUs (AMD EPYC).", "Together these used 29 vCPU-hours."]}}